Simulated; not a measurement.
{"formula": "Cd3BeO4", "space_group": "Pmn2_1", "property": "infrared spectrum", "method": {"name": "r²SCAN, from the harmonic vibrations at Γ and the Born charges", "program": "dft", "known_error": "In our tests of r²SCAN on 200 measured infrared and Raman lines of 41 crystals, half of the frequencies were within 1.6% and nine in ten within 7%, soft ones worst, but no intensity was compared with a measurement."}, "notes": ["By symmetry, the optical modes are 10A2, seen in Raman spectra alone; and 13A1 + 9B1 + 13B2, seen in both Raman and infrared spectra.", "Only a few kinds of bond are examined in naming a mode's motion, so it may also stretch others.", "The lines are at their harmonic, transverse frequencies. Stability away from Γ wasn't calculated. Intensities are areas, averaged over directions and for a mole of the formula as it's written. A relative one has the largest as 100, and is null where symmetry forbids the line. Brackets give the direction of the field that is absorbed. Only the main shares of the kinetic energy are given.", "The remaining notes are on the crystal's structure and ground state.", "The gap of an oxide of Zn, Cd, In or tetravalent Sn in r²SCAN is often half the real one."], "caution": "Some of these results are doubtful; see the notes after them.", "structure": {"cell": {"a": 6.666, "b": 5.839, "c": 5.415}, "sites": [["Cd", "2a", 0, 0.1474, 0], ["Cd", "4b", 0.2449, 0.3259, 0.4961], ["Be", "2a", 0, 0.8228, 0.4931], ["O", "2a", 0, 0.0914, 0.5959], ["O", "2a", 0, 0.818, 0.1909], ["O", "4b", 0.2081, 0.6884, 0.5922]], "relaxed_in": "r²SCAN", "starting_structure": "a calculated one from the Alexandria database"}, "values": {"infrared_active_lines": 35, "strongest_line_cm-1": 607, "its_intensity_km_per_mol": 958, "total_intensity_km_per_mol": 5172, "highest_polar_longitudinal_frequency_cm-1": 763, "lines": [{"frequency_cm-1": 51, "symmetry": "A2", "relative_intensity": null, "raman_active": true, "kinetic_energy": "Cd 91%"}, {"frequency_cm-1": 62, "symmetry": "A1 (∥ c)", "relative_intensity": 0, "raman_active": true, "kinetic_energy": "Cd 90%"}, {"frequency_cm-1": 73, "symmetry": "A2", "relative_intensity": null, "raman_active": true, "kinetic_energy": "Cd 86%"}, {"frequency_cm-1": 80, "symmetry": "B1 (∥ a)", "relative_intensity": 0, "raman_active": true, "kinetic_energy": "Cd 91%"}, {"frequency_cm-1": 88, "symmetry": "B2 (∥ b)", "relative_intensity": 0, "raman_active": true, "kinetic_energy": "Cd 95%"}, {"frequency_cm-1": 93, "symmetry": "A2", "relative_intensity": null, "raman_active": true, "kinetic_energy": "Cd 94%"}, {"frequency_cm-1": 105, "symmetry": "B1 (∥ a)", "relative_intensity": 0, "raman_active": true, "kinetic_energy": "Cd 94%"}, {"frequency_cm-1": 107, "symmetry": "A1 (∥ c)", "relative_intensity": 0, "raman_active": true, "kinetic_energy": "Cd 90%"}, {"frequency_cm-1": 124, "symmetry": "A2", "relative_intensity": null, "raman_active": true, "kinetic_energy": "Cd 96%"}, {"frequency_cm-1": 127, "symmetry": "B2 (∥ b)", "relative_intensity": 0, "raman_active": true, "kinetic_energy": "Cd 88%"}, {"frequency_cm-1": 128, "symmetry": "B2 (∥ b)", "relative_intensity": 0, "raman_active": true, "kinetic_energy": "Cd 89%"}, {"frequency_cm-1": 131, "symmetry": "B1 (∥ a)", "relative_intensity": 0, "raman_active": true, "kinetic_energy": "Cd 97%"}, {"frequency_cm-1": 135, "symmetry": "A1 (∥ c)", "relative_intensity": 0, "raman_active": true, "kinetic_energy": "Cd 95%"}, {"frequency_cm-1": 149, "symmetry": "A1 (∥ c)", "relative_intensity": 2, "raman_active": true, "kinetic_energy": "Cd 95%"}, {"frequency_cm-1": 156, "symmetry": "B2 (∥ b)", "relative_intensity": 0, "raman_active": true, "kinetic_energy": "Cd 98%"}, {"frequency_cm-1": 287, "symmetry": "B1 (∥ a)", "relative_intensity": 73, "raman_active": true, "kinetic_energy": "O 71%, Cd 19%", "motion": "shifts BeO₄ groups"}, {"frequency_cm-1": 293, "symmetry": "A1 (∥ c)", "relative_intensity": 81, "raman_active": true, "kinetic_energy": "O 71%, Cd 20%", "motion": "shifts BeO₄ groups"}, {"frequency_cm-1": 305, "symmetry": "B2 (∥ b)", "relative_intensity": 72, "raman_active": true, "kinetic_energy": "O 73%, Cd 17%", "motion": "shifts BeO₄ groups"}, {"frequency_cm-1": 309, "symmetry": "A2", "relative_intensity": null, "raman_active": true, "kinetic_energy": "O 78%", "motion": "stretches Cd–O"}, {"frequency_cm-1": 355, "symmetry": "B2 (∥ b)", "relative_intensity": 0, "raman_active": true, "kinetic_energy": "O 74%, Cd 15%", "motion": "shifts BeO₄ groups"}, {"frequency_cm-1": 356, "symmetry": "A1 (∥ c)", "relative_intensity": 0, "raman_active": true, "kinetic_energy": "O 74%", "motion": "shifts BeO₄ groups"}, {"frequency_cm-1": 359, "symmetry": "A2", "relative_intensity": null, "raman_active": true, "kinetic_energy": "O 90%", "motion": "turns BeO₄ groups"}, {"frequency_cm-1": 369, "symmetry": "A1 (∥ c)", "relative_intensity": 0, "raman_active": true, "kinetic_energy": "O 91%", "motion": "turns BeO₄ groups"}, {"frequency_cm-1": 372, "symmetry": "B1 (∥ a)", "relative_intensity": 2, "raman_active": true, "kinetic_energy": "O 92%", "motion": "turns BeO₄ groups"}, {"frequency_cm-1": 372, "symmetry": "B2 (∥ b)", "relative_intensity": 4, "raman_active": true, "kinetic_energy": "O 91%", "motion": "turns BeO₄ groups"}, {"frequency_cm-1": 395, "symmetry": "A2", "relative_intensity": null, "raman_active": true, "kinetic_energy": "O 88%", "motion": "turns BeO₄ groups"}, {"frequency_cm-1": 426, "symmetry": "A1 (∥ c)", "relative_intensity": 0, "raman_active": true, "kinetic_energy": "O 97%", "motion": "bends BeO₄ groups"}, {"frequency_cm-1": 429, "symmetry": "B1 (∥ a)", "relative_intensity": 0, "raman_active": true, "kinetic_energy": "O 99%", "motion": "turns BeO₄ groups"}, {"frequency_cm-1": 443, "symmetry": "A2", "relative_intensity": null, "raman_active": true, "kinetic_energy": "O 93%", "motion": "bends BeO₄ groups"}, {"frequency_cm-1": 448, "symmetry": "B2 (∥ b)", "relative_intensity": 2, "raman_active": true, "kinetic_energy": "O 96%", "motion": "bends BeO₄ groups"}, {"frequency_cm-1": 459, "symmetry": "B1 (∥ a)", "relative_intensity": 0, "raman_active": true, "kinetic_energy": "O 95%", "motion": "bends BeO₄ groups"}, {"frequency_cm-1": 480, "symmetry": "A1 (∥ c)", "relative_intensity": 0, "raman_active": true, "kinetic_energy": "O 95%", "motion": "bends BeO₄ groups"}, {"frequency_cm-1": 487, "symmetry": "B2 (∥ b)", "relative_intensity": 5, "raman_active": true, "kinetic_energy": "O 95%", "motion": "bends BeO₄ groups"}, {"frequency_cm-1": 498, "symmetry": "B1 (∥ a)", "relative_intensity": 3, "raman_active": true, "kinetic_energy": "O 97%", "motion": "bends BeO₄ groups"}, {"frequency_cm-1": 505, "symmetry": "A2", "relative_intensity": null, "raman_active": true, "kinetic_energy": "O 95%", "motion": "bends BeO₄ groups"}, {"frequency_cm-1": 512, "symmetry": "A1 (∥ c)", "relative_intensity": 5, "raman_active": true, "kinetic_energy": "O 93%", "motion": "bends BeO₄ groups"}, {"frequency_cm-1": 517, "symmetry": "B2 (∥ b)", "relative_intensity": 2, "raman_active": true, "kinetic_energy": "O 94%", "motion": "bends BeO₄ groups"}, {"frequency_cm-1": 597, "symmetry": "A1 (∥ c)", "relative_intensity": 4, "raman_active": true, "kinetic_energy": "O 95%", "motion": "stretches Be–O symmetrically"}, {"frequency_cm-1": 601, "symmetry": "B2 (∥ b)", "relative_intensity": 1, "raman_active": true, "kinetic_energy": "O 94%", "motion": "stretches Be–O symmetrically"}, {"frequency_cm-1": 607, "symmetry": "B1 (∥ a)", "relative_intensity": 100, "raman_active": true, "kinetic_energy": "Be 86%", "motion": "stretches Be–O antisymmetrically"}, {"frequency_cm-1": 640, "symmetry": "A1 (∥ c)", "relative_intensity": 0, "raman_active": true, "kinetic_energy": "Be 81%, O 19%", "motion": "stretches Be–O antisymmetrically"}, {"frequency_cm-1": 647, "symmetry": "A2", "relative_intensity": null, "raman_active": true, "kinetic_energy": "Be 75%, O 25%", "motion": "stretches Be–O antisymmetrically"}, {"frequency_cm-1": 657, "symmetry": "B2 (∥ b)", "relative_intensity": 92, "raman_active": true, "kinetic_energy": "Be 80%, O 20%", "motion": "stretches Be–O antisymmetrically"}, {"frequency_cm-1": 693, "symmetry": "A1 (∥ c)", "relative_intensity": 88, "raman_active": true, "kinetic_energy": "Be 77%, O 23%", "motion": "stretches Be–O antisymmetrically"}, {"frequency_cm-1": 711, "symmetry": "B2 (∥ b)", "relative_intensity": 2, "raman_active": true, "kinetic_energy": "Be 78%, O 22%", "motion": "stretches Be–O antisymmetrically"}]}, "ground_state": {"method": "r²SCAN", "program": "dft", "energy_above_hull_meV_per_atom": 107, "magnetic_order": "none"}, "notes_on_the_results": {"notes": ["The second strongest line, at 657 cm⁻¹, is 92% as strong as the strongest, so a small error could make them change places.", "The Born charges, as means over directions and each element's atoms, are 2.28 for Cd, 1.94 for Be and −2.19 for O."]}, "run_times": {"this_property": ["r²SCAN DFPT Γ-point phonons, permittivity and Born charges with their ground state (16 atoms, 120 k-points, 448-point k-mesh for the density and further k-points of its own for the field's response): 3.1 min on 16 vCPUs (AMD EPYC)."]}}